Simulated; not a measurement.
{"reaction": "InEt → InH + C2H4", "what": "β-Hydride elimination from Et in ethylindium, in the gas", "ligands": {"Et": "ethyl"}, "about": "Each species is calculated as one uncharged molecule in vacuum, in its lowest form found, whatever its form in a real solid, liquid or vapour. Molecules are chosen to fill series, and some have never been made.", "series": ["β-Hydride elimination from Et in MEt, in the gas", "β-Hydride elimination from X in InX, in the gas"], "method": {"program": "The DFT code, in Gaussian basis sets, with all electrons and scalar relativity (X2C).", "structures": "Shapes, conformers and spins were searched with the learned potential OrbMol-v2. The lowest few of each spin were then relaxed in PBE0-D3(BJ), which also gave the harmonic vibrations. That used x2c-TZVPPall on C and H, and the energies' basis on other atoms.", "energies": "Single points on those structures, each with a search for lower electronic states, in x2c-TZVPPall (quadruple zeta from K on) with added diffuse functions, and with no counterpoise correction. Open shells are unrestricted, and so is a singlet where that lowers it. Each species has the spin that is lowest in ωB97M-V, which is the main method. ωB97M(2) is a double hybrid.", "CCSD(T)": "On restricted Hartree–Fock orbitals, in x2c-TZVPPall, plus MP2's change on going to x2c-QZVPPall with added diffuse functions. Hf to Hg instead have cc-pwCVTZ-PP and cc-pwCVQZ-PP, with core potentials. The valence is correlated, with any shells just under it, and the rest is frozen. It isn't extrapolated to a complete basis.", "thermal_terms": "An ideal gas at 1 bar, of rigid rotors with PBE0-D3(BJ)'s unscaled harmonic vibrations. The entropy of modes under about 100 cm⁻¹ is damped by Grimme's formula. Only one conformer counts, so entropies and free energies of floppy molecules are rough. All the methods share these terms, and the spin–orbit shift.", "charges_and_bond_orders": "Intrinsic charges and spin populations come from the DFT code's own form of intrinsic atomic orbitals, and bond orders are Wiberg–Mayer indices in similar orbitals.", "spin_orbit_coupling": "Its shift is that of self-consistent two-component PBE0, in a triple-zeta basis with spin–orbit core potentials on heavy atoms. A light degenerate radical has its first-order lowering instead, and a free F, Cl or Br atom has its hydride's shift plus that lowering (an atom's from the DFT code's built-in PBE atom)."}, "check_against_measurements": "This kind of step is unchecked, as the check had no such case. On 16 measured enthalpies of reductive elimination (of H2, CH4, SiH4 or a halogen, mostly from groups 13 and 14), ωB97M-V is off by a mean of 11 kJ/mol (3.7%), and passes the marks that were set beforehand.", "check_of_the_search": "Of 139 random reactions that were searched again, with 2.5 times the effort and other random starts, 0 of 263 species and 2 of 32 saddles came out over 4 kJ/mol lower. The largest fall in a barrier was 41 kJ/mol (13%). The reaction enthalpies moved by a mean of 0.1 kJ/mol (0.04%). That leaves out 1 whose repeat hadn't ended.", "products_less_reactants": {"enthalpy_at_298_K_kJ_per_mol": {"ωB97M-V": 99.1, "PBE0-D3(BJ)": 115.3, "r²SCAN-D4": 107.4, "ωB97M(2)": 103.7, "CCSD(T)": 99.9}, "agreement": "The 5 values agree on its sign. They span 16 kJ/mol, or 16% of ωB97M-V's.", "its_parts_kJ_per_mol": {"ωB97M-V electronic energy": 116.5, "spin–orbit shift": 0.2, "PBE0-D3(BJ) zero-point energy": -21.5, "heating to 298 K": 3.9}, "PBE0-D3(BJ)_entropy_at_298_K_J_per_mol_K": 121, "ωB97M-V_Gibbs_energy_at_1_bar_kJ_per_mol": {"298 K": 63, "500 K": 38, "700 K": 14}, "D3(BJ)_dispersion's_part_of_PBE0's_value_kJ_per_mol": 7.2}, "barrier": {"path": "One step, in the reactant's spin, in which a hydrogen moves from the ligand's β carbon to the centre, through a four-membered ring. No other mechanism was searched, and one may be faster.", "search": "It's the lowest found in 16 tries with the learned potential OrbMol-v2, refined in PBE0-D3(BJ). It was followed downhill to both sides in PBE0-D3(BJ) too.", "check_against_measurements": "This reaction counts as unchecked, as the check had too few cases like it. A check on 9 measured activation energies (of β-hydride elimination from alkyls of B, Al and Ga, and of the decay of SiH4, Si2H6 and GeH4) missed its marks, as only 5 gave a saddle in PBE0. With ωB97M-V added for such saddles, 9 of the same cases give one, and ωB97M-V is off by a mean of 10 kJ/mol (6.3%), and most on Si2H6, whose saddle lies under its products. Its changes between like molecules are 83% off, and too few are clear for a verdict.", "from_the_separate_reactants_to_the_saddle_without_tunnelling": {"enthalpy_at_298_K_kJ_per_mol": {"ωB97M-V": 104.5, "PBE0-D3(BJ)": 99.0, "r²SCAN-D4": 84.1, "ωB97M(2)": 105.3, "CCSD(T)": 103.7}, "agreement": "The 5 values agree on its sign. They span 21 kJ/mol, or 20% of ωB97M-V's.", "its_parts_kJ_per_mol": {"ωB97M-V electronic energy": 119.8, "spin–orbit shift": 0.6, "PBE0-D3(BJ) zero-point energy": -14.5, "heating to 298 K": -1.3}, "PBE0-D3(BJ)_entropy_at_298_K_J_per_mol_K": -12, "ωB97M-V_Gibbs_energy_at_1_bar_kJ_per_mol": {"298 K": 108, "500 K": 110, "700 K": 112}, "D3(BJ)_dispersion's_part_of_PBE0's_value_kJ_per_mol": 0.6}, "saddle_in_PBE0-D3(BJ)": {"imaginary_wavenumber_cm⁻¹": 712, "breaking": [{"bond": "C–H", "length_Å": 1.809, "order": 0.24}, {"bond": "In–C", "length_Å": 2.499, "order": 0.45}], "forming": [{"bond": "In–H", "length_Å": 1.908, "order": 0.63}], "moving_hydrogen's_intrinsic_charge_e": -0.16, "centre's_intrinsic_charge_e": 0.28, "atoms_Å": "In 0.000 0.000 0.000; C -0.514 0.504 -2.581; C 0.719 -0.097 -2.392; H -1.365 -0.074 -2.918; H -1.409 0.769 -1.031; H -0.590 1.570 -2.752; H 1.626 0.495 -2.381; H 0.846 -1.161 -2.549"}}, "rates": {"method": "Transition-state theory for this one path, with no tunnelling or recrossing. It's capped where the step or its reverse would outrun the collisions of hard spheres 5 Å across. It's the forward rate alone, in the high-pressure limit, so a small molecule at a reactor's pressure can be far slower, and a surface far faster. The rates aren't checked against measurements, and an error of 10 kJ/mol changes one 8-fold at 300 °C. The methods share their entropies, whose error can be tenfold too, and isn't in the spread.", "200 °C": {"log10_of_the_rate_per_s": {"ωB97M-V": 0.9, "PBE0-D3(BJ)": 1.5, "r²SCAN-D4": 3.1, "ωB97M(2)": 0.8, "CCSD(T)": 1.0}, "spread_across_methods_in_powers_of_ten": 2.3, "in_ωB97M-V": {"set_by": "the saddle", "ΔH_kJ_per_mol": 104, "log10_of_the_prefactor_of_exp(−ΔH/RT)_per_s": 12.4}}, "300 °C": {"log10_of_the_rate_per_s": {"ωB97M-V": 3.0, "PBE0-D3(BJ)": 3.5, "r²SCAN-D4": 4.9, "ωB97M(2)": 2.9, "CCSD(T)": 3.1}, "spread_across_methods_in_powers_of_ten": 1.9, "in_ωB97M-V": {"set_by": "the saddle", "ΔH_kJ_per_mol": 105, "log10_of_the_prefactor_of_exp(−ΔH/RT)_per_s": 12.5}}, "400 °C": {"log10_of_the_rate_per_s": {"ωB97M-V": 4.5, "PBE0-D3(BJ)": 4.9, "r²SCAN-D4": 6.1, "ωB97M(2)": 4.4, "CCSD(T)": 4.6}, "spread_across_methods_in_powers_of_ten": 1.6, "in_ωB97M-V": {"set_by": "the saddle", "ΔH_kJ_per_mol": 105, "log10_of_the_prefactor_of_exp(−ΔH/RT)_per_s": 12.6}}}, "species": [{"species": "InEt", "name": "ethylindium", "formula": "C2H5In", "spin": "singlet", "spins_tried": ["singlet", "triplet"], "starts_relaxed": {"by the learned potential": 22, "by DFT, until clearly higher": 6}, "in_PBE0-D3(BJ)": {"bonds_to_the_centre": [{"ligand": "Et", "count": 1, "distances_Å": {"In–C": 2.249}, "bond_order": 0.85, "relaxed_force_constant_N_per_m": 137, "ligand's_intrinsic_charge_e": -0.39}], "centre's_charge_e": {"intrinsic": 0.39, "Bader": 0.5}, "dipole_moment_D": 0.2, "highest_filled_level_eV": -5.18, "orbital_gap_eV": 3.66, "zero_point_energy_kJ_per_mol": 164.4, "entropy_at_298_K_J_per_mol_K": 306, "strongest_harmonic_infrared_bands_[cm⁻¹,km/mol]": [[406, 63], [920, 17], [3009, 120], [3063, 38], [3080, 70]], "atoms_Å": "In 0.000 0.000 0.000; C -1.044 1.666 -2.484; C 0.227 0.957 -2.023; H -1.892 0.978 -2.555; H -1.343 2.460 -1.792; H -0.940 2.135 -3.468; H 1.067 1.661 -1.981; H 0.519 0.183 -2.742"}}, {"species": "InH", "name": "indium monohydride", "formula": "HIn", "spin": "singlet", "spins_tried": ["singlet", "triplet"], "starts_relaxed": {"by the learned potential": 14, "by DFT, until clearly higher": 2}, "in_PBE0-D3(BJ)": {"bonds_to_the_centre": [{"ligand": "H", "count": 1, "distances_Å": {"In–H": 1.851}, "bond_order": 0.94, "relaxed_force_constant_N_per_m": 124, "ligand's_intrinsic_charge_e": -0.24}], "centre's_charge_e": {"intrinsic": 0.24, "Bader": 0.5}, "dipole_moment_D": 0.8, "highest_filled_level_eV": -5.7, "orbital_gap_eV": 3.95, "zero_point_energy_kJ_per_mol": 8.7, "entropy_at_298_K_J_per_mol_K": 208, "strongest_harmonic_infrared_bands_[cm⁻¹,km/mol]": [[1454, 933]], "atoms_Å": "In 0.000 0.000 0.000; H -0.971 0.899 1.295"}}, {"species": "C2H4", "name": "ethylene", "formula": "C2H4", "smiles": "C=C", "spin": "singlet"}], "run_times": ["search over shapes, conformers and spins, with the learned potential OrbMol-v2, 3 runs (2 to 8 atoms): 8 to 21 s each on 4 vCPUs (AMD EPYC).", "PBE0-D3(BJ) relaxations and vibrations, in the DFT code, 3 runs (2 to 8 atoms): 10 to 223 s each on 4 vCPUs (AMD EPYC).", "single points in four functionals, with PBE0's charges and bond orders, in the DFT code, 4 runs (2 to 8 atoms): 17 to 101 s each on 4 vCPUs (AMD EPYC).", "PBE0 single points without and with spin–orbit coupling, in the DFT code, 4 runs (2 to 8 atoms): 3 to 12 s each on 4 vCPUs (AMD EPYC).", "CCSD(T) in a triple-zeta basis, and MP2 in a quadruple-zeta one, in the DFT code, 2 runs (8 atoms): 19 to 23 s each on 8 vCPUs (AMD EPYC, Intel Xeon).", "CCSD(T) in a triple-zeta basis, and MP2 in a quadruple-zeta one, in the DFT code, 2 runs (2 to 6 atoms): 5 to 6 s each on 4 vCPUs (AMD EPYC).", "search for the saddle point, with the learned potential OrbMol-v2 (8 atoms): 54 s on 4 vCPUs (AMD EPYC).", "PBE0-D3(BJ) saddle search and vibrations, in the DFT code (8 atoms): 161 s on 4 vCPUs (AMD EPYC)."]}